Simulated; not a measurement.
{"material": "La₀.₅Bi₀.₅AlO₃/SrGeO₃ on SrGeO₃(001)", "family": "junctions of perovskite oxides", "design": {"substrate": "SrGeO3", "face": "001", "first": "La0.5Bi0.5AlO3", "second": "SrGeO3"}, "junction": "La₀.₅Bi₀.₅AlO₃/SrGeO₃ on SrGeO₃(001)", "structure": "perovskite", "substrate": "SrGeO₃", "face": "(001)", "method": {"program": "dft", "version": "0.2.0 for most permittivities and relaxations of superlattices", "settings": "PAW at 520 eV. Each layer is relaxed in r²SCAN as a strained bulk crystal. Its band edges are those of a dielectric-dependent hybrid, which is PBE0 with its share of exact exchange set once to the inverse of the layer's electronic permittivity in r²SCAN. r²SCAN adds the shifts from a finer k-mesh and from spin–orbit coupling. The potentials at the atoms of an r²SCAN superlattice line up the two layers, whose middles are held while the interfaces relax, and the barriers are the mean of its two interfaces'."}, "check_against_measurements": {"summary": "The barrier for holes was compared with five measured junctions (Schafranek et al., 2011; Treske et al., 2015; Baniecki et al., 2017; Kim et al., 2019; Hoffmann et al., 2026), which are too few for a verdict. Two of the five are photoemission values that their authors think 0.3 and 0.4 eV too small, and two more junctions were left out since laboratories disagree. Its mean error was 0.58 eV in a value, more than the measured values' mean size of 0.34 eV, and 0.43 eV in a change between two junctions, which beats predicting no change (0.73 eV) only through one of the five. Two barriers calculated as 1.1 eV were measured as 0.16 and 0.30 eV, and one calculated as −0.54 eV as 0.15 eV. HSE06, which hadn't been chosen beforehand, did better on the same five, with 0.37 eV in a value and 0.16 eV in a change. The barrier for electrons did worse than predicting no change, with a mean error of 1.2 eV on six junctions, whose values were derived from valence offsets and gaps, or from tunnelling fits that their authors call underestimates (Kim et al., 2017 and 2019; Cho et al., 2021). Alloys and the gaps are unchecked.", "properties": {"barrier for holes": {"bar": "missed, with too few cases, an error in a change of 0.43 eV, against a bar of 0.35 and 0.73 for predicting no change, and an error in a value of 0.58 eV, against a bar of 0.17", "least_change_taken_as_resolved": "0.75 eV"}}, "failed": {"barrier for electrons": "an error in a change of 0.83 eV, against a bar of 0.13 and 0.27 for predicting no change"}}, "warnings": "An alloy is one small ordered cell, the interfaces are undoped, and the atoms don't vibrate. Whether a layer could be grown, or would relax its strain, separate or take another structure, is untested. Each bulk layer keeps a centre of inversion, so a ferroelectric is calculated unpolarised. The superlattice's free planes can polarise. In five junctions with a titanate, barring their moves in the plane changed the r²SCAN line-up by up to 0.05 eV. Relaxed in the DFT code's r²SCAN, eleven alloys' lattice constants lay from 0.1% below to 0.8% above the interpolated ones, so an alloy's strains can be out by that much. Two B cations in equal amounts are in rock-salt order, whose gap may be far from a random alloy's. The layers share an AO plane at one interface and a BO₂ plane at the other, and the barriers are the mean of the two. Those planes leave no charge even where the cations' valences differ, so any electron gas is left out.", "definitions": "The barrier for electrons is the second layer's conduction edge less the first's, and that for holes is the first's valence edge less the second's. Of the four methods, the last is the result, and the only one that the check against measurements speaks of. The substrate only sets the lattice in the plane. Strain is positive under tension, against a lattice that in an alloy is interpolated linearly between calculated ones.", "barriers_from_the_first_layer_into_the_second_eV": {"r²SCAN": {"electrons": -3.27, "holes": 0.032}, "HSE06": {"electrons": -3.17, "holes": 0.282}, "dielectric-dependent hybrid": {"electrons": -3.112, "holes": 0.476}, "that hybrid with spin–orbit coupling": {"electrons": -2.084, "holes": 0.462}}, "calculated_alignment": "staggered (type II)", "layers": [{"material": "La₀.₅Bi₀.₅AlO₃", "is_an_ordered_model_of_an_alloy": true, "strains_along_the_cell_vectors_in_the_plane_percent": [0.41, 0.41], "principal_strains_in_the_plane_percent": [0.41, 0.41], "strain_along_the_growth_percent": -0.36, "mean_bonds_A": {"Al–O": 1.912}, "mean_B_O_B_angles_degrees": {"in the plane": 167.1, "across the plane": 162.8}, "electronic_permittivity_r2scan": 5.11, "share_of_exact_exchange": 0.196, "orbitals_of_the_edges_r2scan": {"valence": {"O 2p": 0.832, "Al 3p": 0.007, "La 5d": 0.007, "Bi 6s": 0.141, "Bi 6p": 0.008}, "conduction": {"O 2s": 0.107, "O 2p": 0.151, "Al 3s": 0.013, "Al 3p": 0.008, "La 5d": 0.183, "Bi 6p": 0.537}}, "gap_eV": {"r²SCAN": 4.209, "HSE06": 4.915, "dielectric-dependent hybrid": 5.21, "that hybrid with spin–orbit coupling": 4.193}, "structure_before_relaxing_A": {"symbols": ["O", "O", "O", "O", "O", "O", "O", "O", "O", "O", "O", "O", "Al", "Al", "Al", "Al", "La", "Bi", "La", "Bi"], "cell": [[5.378, 0.0, 0.0], [0.0, 5.378, 0.0], [0.0, 0.0, 7.556392]], "positions": [[1.21005, 1.47895, -0.188898], [3.89905, 1.21005, 0.188898], [1.47895, 4.16795, -0.188898], [4.16795, 3.89905, 0.188898], [0.268917, 0.0, 1.889098], [2.420083, 2.689, 1.889098], [1.21005, 1.47895, 3.967094], [3.89905, 1.21005, 3.589298], [1.47895, 4.16795, 3.967094], [4.16795, 3.89905, 3.589298], [-0.268917, 0.0, 5.667294], [2.957917, 2.689, 5.667294], [0.0, 0.0, 0.0], [2.689, 2.689, 0.0], [0.0, 0.0, 3.778196], [2.689, 2.689, 3.778196], [2.689, 0.0, 1.889098], [0.0, 2.689, 1.889098], [2.689, 0.0, 5.667294], [0.0, 2.689, 5.667294]]}, "structure_after_relaxing_A": {"symbols": ["O", "O", "O", "O", "O", "O", "O", "O", "O", "O", "O", "O", "Al", "Al", "Al", "Al", "La", "Bi", "La", "Bi"], "cell": [[5.378, 0.0, 0.0], [0.0, 5.378, 0.0], [0.0, 0.0, 7.547816]], "positions": [[1.28365, 1.405046, 7.357665], [3.969226, 1.275288, 0.20014], [1.408774, 4.102712, 7.347676], [4.09435, 3.972954, 0.190151], [0.25126, 0.110957, 1.886954], [2.392156, 2.689493, 1.886954], [1.28365, 1.405046, 3.964059], [3.969226, 1.275288, 3.573768], [1.408774, 4.102712, 3.974048], [4.09435, 3.972954, 3.583757], [5.12674, -0.110957, 5.660862], [2.985844, 2.688507, 5.660862], [-0.0, 0.0, -0.0], [2.689, 2.689, -0.0], [-0.0, 0.0, 3.773908], [2.689, 2.689, 3.773908], [2.711786, -0.076108, 1.886954], [0.010178, 2.466261, 1.886954], [2.666214, 0.076108, 5.660862], [-0.010178, 2.911739, 5.660862]]}}, {"material": "SrGeO₃", "is_an_ordered_model_of_an_alloy": false, "strains_along_the_cell_vectors_in_the_plane_percent": [0.0, 0.0], "principal_strains_in_the_plane_percent": [0.0, 0.0], "strain_along_the_growth_percent": -0.01, "mean_bonds_A": {"Ge–O": 1.902}, "mean_B_O_B_angles_degrees": {"in the plane": 178.7, "across the plane": 178.1}, "electronic_permittivity_r2scan": 4.28, "share_of_exact_exchange": 0.234, "orbitals_of_the_edges_r2scan": {"valence": {"O 2p": 1.0}, "conduction": {"O 2s": 0.234, "O 2p": 0.018, "Ge 4s": 0.746}}, "gap_eV": {"r²SCAN": 0.971, "HSE06": 2.027, "dielectric-dependent hybrid": 2.573, "that hybrid with spin–orbit coupling": 2.571}, "structure_before_relaxing_A": {"symbols": ["O", "O", "O", "O", "O", "O", "O", "O", "O", "O", "O", "O", "Ge", "Ge", "Ge", "Ge", "Sr", "Sr", "Sr", "Sr"], "cell": [[5.378, 0.0, 0.0], [0.0, 5.378, 0.0], [0.0, 0.0, 7.606]], "positions": [[1.21005, 1.47895, -0.190141], [3.89905, 1.21005, 0.190141], [1.47895, 4.16795, -0.190141], [4.16795, 3.89905, 0.190141], [0.268913, 0.0, 1.9015], [2.420087, 2.689, 1.9015], [1.21005, 1.47895, 3.993141], [3.89905, 1.21005, 3.612859], [1.47895, 4.16795, 3.993141], [4.16795, 3.89905, 3.612859], [-0.268913, 0.0, 5.7045], [2.957913, 2.689, 5.7045], [0.0, 0.0, 0.0], [2.689, 2.689, 0.0], [0.0, 0.0, 3.803], [2.689, 2.689, 3.803], [2.689, 0.0, 1.9015], [0.0, 2.689, 1.9015], [2.689, 0.0, 5.7045], [0.0, 2.689, 5.7045]]}, "structure_after_relaxing_A": {"symbols": ["O", "O", "O", "O", "O", "O", "O", "O", "O", "O", "O", "O", "Ge", "Ge", "Ge", "Ge", "Sr", "Sr", "Sr", "Sr"], "cell": [[5.378, 0.0, 0.0], [0.0, 5.378, 0.0], [0.0, 0.0, 7.605393]], "positions": [[1.344279, 1.344725, 7.583852], [4.033279, 1.344275, 0.021541], [1.344721, 4.033725, 7.583852], [4.033721, 4.033275, 0.021541], [0.03072, 0.0, 1.901348], [2.65828, 2.689, 1.901348], [1.344279, 1.344725, 3.824237], [4.033279, 1.344275, 3.781156], [1.344721, 4.033725, 3.824237], [4.033721, 4.033275, 3.781156], [5.34728, -0.0, 5.704045], [2.71972, 2.689, 5.704045], [-0.0, 0.0, 0.0], [2.689, 2.689, 0.0], [0.0, 0.0, 3.802696], [2.689, 2.689, 3.802696], [2.6895, -5.5e-05, 1.901348], [-0.0005, 2.688945, 1.901348], [2.6885, 5.5e-05, 5.704045], [0.0005, 2.689055, 5.704045]]}}], "superlattice": {"thicknesses_A": {"La₀.₅Bi₀.₅AlO₃": 20.8, "SrGeO₃": 24.7}, "atoms_held": [1, 3, 6, 8, 11, 14, 17, 20, 23, 26, 29, 31, 34, 36, 39, 42, 45, 48, 51, 53, 56, 59, 63, 66, 70, 73, 76, 79, 82, 85, 89, 92, 95, 98, 102, 105, 108, 111, 115, 118], "structure_before_relaxing_A": {"symbols": ["O", "O", "O", "O", "O", "O", "O", "O", "O", "O", "O", "O", "O", "O", "O", "O", "O", "O", "O", "O", "O", "O", "O", "O", "O", "O", "O", "O", "O", "O", "O", "O", "O", "Al", "Al", "Al", "Al", "Al", "Al", "Al", "Al", "Al", "Al", "Al", "La", "La", "La", "Bi", "Bi", "Bi", "La", "La", "Bi", "Bi", "Bi", "O", "O", "O", "O", "O", "O", "O", "O", "O", "O", "O", "O", "O", "O", "O", "O", "O", "O", "O", "O", "O", "O", "O", "O", "O", "O", "O", "O", "O", "O", "O", "O", "O", "O", "O", "O", "O", "O", "O", "Ge", "Ge", "Ge", "Ge", "Ge", "Ge", "Ge", "Ge", "Ge", "Ge", "Ge", "Ge", "Ge", "Sr", "Sr", "Sr", "Sr", "Sr", "Sr", "Sr", "Sr", "Sr", "Sr", "Sr", "Sr", "Sr"], "cell": [[5.378, 0.0, 0.0], [0.0, 5.378, 0.0], [0.0, 0.0, 45.474021]], "positions": [[1.28365, 1.405046, 45.28387], [1.28365, 1.405046, 7.357665], [1.28365, 1.405046, 14.905481], [3.969226, 1.275288, 7.747956], [3.969226, 1.275288, 15.295772], [1.408774, 4.102712, 45.273881], [1.408774, 4.102712, 7.347676], [1.408774, 4.102712, 14.895492], [4.09435, 3.972954, 7.737967], [4.09435, 3.972954, 15.285783], [0.25126, 0.110957, 1.886954], [0.25126, 0.110957, 9.43477], [0.25126, 0.110957, 16.982586], [2.392156, 2.689493, 1.886954], [2.392156, 2.689493, 9.43477], [2.392156, 2.689493, 16.982586], [1.28365, 1.405046, 3.964059], [1.28365, 1.405046, 11.511875], [1.28365, 1.405046, 19.059691], [3.969226, 1.275288, 3.573768], [3.969226, 1.275288, 11.121584], [3.969226, 1.275288, 18.6694], [1.408774, 4.102712, 3.974048], [1.408774, 4.102712, 11.521864], [1.408774, 4.102712, 19.06968], [4.09435, 3.972954, 3.583757], [4.09435, 3.972954, 11.131573], [4.09435, 3.972954, 18.679389], [5.12674, 5.267043, 5.660862], [5.12674, 5.267043, 13.208678], [2.985844, 2.688507, 5.660862], [2.985844, 2.688507, 13.208678], [2.985844, 2.688507, 20.756494], [-0.0, -0.0, 0.0], [-0.0, -0.0, 7.547816], [-0.0, -0.0, 15.095632], [2.689, 2.689, 7.547816], [2.689, 2.689, 15.095632], [-0.0, -0.0, 3.773908], [-0.0, -0.0, 11.321724], [-0.0, -0.0, 18.86954], [2.689, 2.689, 3.773908], [2.689, 2.689, 11.321724], [2.689, 2.689, 18.86954], [2.711786, 5.301892, 1.886954], [2.711786, 5.301892, 9.43477], [2.711786, 5.301892, 16.982586], [0.010178, 2.466261, 1.886954], [0.010178, 2.466261, 9.43477], [0.010178, 2.466261, 16.982586], [2.666214, 0.076108, 5.660862], [2.666214, 0.076108, 13.208678], [5.367822, 2.911739, 5.660862], [5.367822, 2.911739, 13.208678], [5.367822, 2.911739, 20.756494], [1.344279, 1.344725, 22.636301], [1.344279, 1.344725, 30.241694], [1.344279, 1.344725, 37.847087], [4.033279, 1.344275, 22.679383], [4.033279, 1.344275, 30.284776], [4.033279, 1.344275, 37.890169], [4.033279, 1.344275, 0.021541], [1.344721, 4.033725, 22.636301], [1.344721, 4.033725, 30.241694], [1.344721, 4.033725, 37.847087], [4.033721, 4.033275, 22.679383], [4.033721, 4.033275, 30.284776], [4.033721, 4.033275, 37.890169], [4.033721, 4.033275, 0.021541], [0.03072, 0.0, 24.55919], [0.03072, 0.0, 32.164583], [0.03072, 0.0, 39.769976], [2.65828, 2.689, 24.55919], [2.65828, 2.689, 32.164583], [2.65828, 2.689, 39.769976], [1.344279, 1.344725, 26.482079], [1.344279, 1.344725, 34.087472], [1.344279, 1.344725, 41.692865], [4.033279, 1.344275, 26.438998], [4.033279, 1.344275, 34.044391], [4.033279, 1.344275, 41.649784], [1.344721, 4.033725, 26.482079], [1.344721, 4.033725, 34.087472], [1.344721, 4.033725, 41.692865], [4.033721, 4.033275, 26.438998], [4.033721, 4.033275, 34.044391], [4.033721, 4.033275, 41.649784], [5.34728, 0.0, 20.756494], [5.34728, 0.0, 28.361887], [5.34728, 0.0, 35.96728], [5.34728, 0.0, 43.572673], [2.71972, 2.689, 28.361887], [2.71972, 2.689, 35.96728], [2.71972, 2.689, 43.572673], [-0.0, 0.0, 22.657842], [-0.0, 0.0, 30.263235], [-0.0, 0.0, 37.868628], [2.689, 2.689, 22.657842], [2.689, 2.689, 30.263235], [2.689, 2.689, 37.868628], [2.689, 2.689, 0.0], [-0.0, 0.0, 26.460538], [-0.0, 0.0, 34.065931], [-0.0, 0.0, 41.671324], [2.689, 2.689, 26.460538], [2.689, 2.689, 34.065931], [2.689, 2.689, 41.671324], [2.6895, 5.377945, 24.55919], [2.6895, 5.377945, 32.164583], [2.6895, 5.377945, 39.769976], [5.3775, 2.688945, 24.55919], [5.3775, 2.688945, 32.164583], [5.3775, 2.688945, 39.769976], [2.6885, 5.5e-05, 20.756494], [2.6885, 5.5e-05, 28.361887], [2.6885, 5.5e-05, 35.96728], [2.6885, 5.5e-05, 43.572673], [0.0005, 2.689055, 28.361887], [0.0005, 2.689055, 35.96728], [0.0005, 2.689055, 43.572673]]}, "structure_after_relaxing_A": {"symbols": ["O", "O", "O", "O", "O", "O", "O", "O", "O", "O", "O", "O", "O", "O", "O", "O", "O", "O", "O", "O", "O", "O", "O", "O", "O", "O", "O", "O", "O", "O", "O", "O", "O", "Al", "Al", "Al", "Al", "Al", "Al", "Al", "Al", "Al", "Al", "Al", "La", "La", "La", "Bi", "Bi", "Bi", "La", "La", "Bi", "Bi", "Bi", "O", "O", "O", "O", "O", "O", "O", "O", "O", "O", "O", "O", "O", "O", "O", "O", "O", "O", "O", "O", "O", "O", "O", "O", "O", "O", "O", "O", "O", "O", "O", "O", "O", "O", "O", "O", "O", "O", "O", "Ge", "Ge", "Ge", "Ge", "Ge", "Ge", "Ge", "Ge", "Ge", "Ge", "Ge", "Ge", "Ge", "Sr", "Sr", "Sr", "Sr", "Sr", "Sr", "Sr", "Sr", "Sr", "Sr", "Sr", "Sr", "Sr"], "cell": [[5.378, 0.0, 0.0], [0.0, 5.378, 0.0], [0.0, 0.0, 45.474021]], "positions": [[1.283527, 1.449907, 45.430317], [1.28365, 1.405046, 7.357665], [1.221101, 1.460343, 14.937395], [3.969226, 1.275288, 7.747956], [3.902137, 1.21014, 15.267681], [1.437503, 4.127583, 45.409592], [1.408774, 4.102712, 7.347676], [1.447483, 4.142757, 14.912543], [4.09435, 3.972954, 7.737967], [4.133512, 3.92759, 15.266553], [0.163124, 0.128996, 1.870031], [0.25126, 0.110957, 9.43477], [0.213489, 0.10185, 16.978332], [2.475766, 2.691686, 1.886837], [2.392156, 2.689493, 9.43477], [2.424357, 2.697092, 16.979327], [1.446892, 1.255795, 3.893967], [1.28365, 1.405046, 11.511875], [1.226819, 1.446214, 18.972688], [4.126081, 1.445917, 3.617221], [3.969226, 1.275288, 11.121584], [3.9409, 1.251268, 18.716666], [1.258015, 3.959862, 3.944204], [1.408774, 4.102712, 11.521864], [1.376303, 4.079206, 19.022752], [3.912997, 4.162582, 3.636735], [4.09435, 3.972954, 11.131573], [4.115108, 3.936199, 18.774655], [5.150887, 5.266693, 5.665361], [5.12674, 5.267043, 13.208678], [2.95902, 2.704501, 5.668397], [2.985844, 2.688507, 13.208678], [2.866676, 2.679859, 20.793787], [0.022296, -0.031408, -0.053105], [0.0, 0.0, 7.547816], [-0.016701, -0.008717, 15.09413], [2.689, 2.689, 7.547816], [2.712823, 2.687155, 15.092182], [-0.01539, 0.002799, 3.771707], [0.0, 0.0, 11.321724], [-0.001632, 0.0208, 18.87372], [2.710832, 2.705427, 3.79289], [2.689, 2.689, 11.321724], [2.687039, 2.663302, 18.881677], [2.695445, 5.353563, 1.881255], [2.711786, 5.301892, 9.43477], [2.727875, 5.283468, 17.008763], [0.038987, 2.443964, 1.851708], [0.010178, 2.466261, 9.43477], [0.103315, 2.446829, 16.971375], [2.674733, 0.047502, 5.648104], [2.666214, 0.076108, 13.208678], [5.374231, 2.9031, 5.678148], [5.367822, 2.911739, 13.208678], [5.391914, 2.935921, 20.599692], [1.381663, 1.284821, 22.585665], [1.344279, 1.344725, 30.241694], [1.342013, 1.35076, 37.835594], [4.056145, 1.355465, 22.777246], [4.033279, 1.344275, 30.284776], [4.032043, 1.34618, 37.899474], [3.981186, 1.34038, 0.15565], [1.282213, 3.955483, 22.524337], [1.344721, 4.033725, 30.241694], [1.34729, 4.04065, 37.832064], [3.994899, 4.059849, 22.762251], [4.033721, 4.033275, 30.284776], [4.036804, 4.035786, 37.89631], [4.071356, 4.000398, 0.130416], [0.112363, -0.023964, 24.563595], [0.03072, 0.0, 32.164583], [0.060776, 0.002335, 39.772254], [2.581005, 2.699574, 24.559521], [2.65828, 2.689, 32.164583], [2.629746, 2.700786, 39.758798], [1.335088, 1.352594, 26.512456], [1.344279, 1.344725, 34.087472], [1.360635, 1.3495, 41.714231], [4.024976, 1.332056, 26.398873], [4.033279, 1.344275, 34.044391], [4.043678, 1.37091, 41.604296], [1.356114, 4.042574, 26.526226], [1.344721, 4.033725, 34.087472], [1.341245, 4.030517, 41.724978], [4.044676, 4.021518, 26.413803], [4.033721, 4.033275, 34.044391], [4.019079, 4.052432, 41.614462], [5.234554, -0.112039, 20.796206], [5.324806, 0.003741, 28.362823], [5.34728, 0.0, 35.96728], [5.28904, 0.019256, 43.550149], [2.743225, 2.68301, 28.361808], [2.71972, 2.689, 35.96728], [2.795095, 2.686959, 43.562963], [-0.0174, 0.02533, 22.673098], [0.0, 0.0, 30.263235], [0.003414, 0.003819, 37.869742], [2.706307, 2.677671, 22.65385], [2.689, 2.689, 30.263235], [2.68668, 2.693767, 37.865156], [2.678224, 2.725988, -0.027018], [0.007492, -0.002287, 26.464533], [0.0, 0.0, 34.065931], [-0.005414, 0.011212, 41.683325], [2.68291, 2.688775, 26.460482], [2.689, 2.689, 34.065931], [2.696621, 2.700085, 41.653911], [2.691519, 5.378895, 24.579232], [2.6895, 5.377945, 32.164583], [2.689425, 5.386576, 39.760617], [5.37713, 2.692859, 24.556844], [5.3775, 2.688945, 32.164583], [5.379579, 2.697386, 39.762165], [2.682038, 0.037865, 20.776249], [2.691238, 0.00029, 28.367245], [2.6885, 5.5e-05, 35.96728], [2.691044, 0.020583, 43.53187], [-0.001267, 2.688712, 28.364659], [0.0005, 2.689055, 35.96728], [0.00722, 2.702543, 43.547027]]}}, "run_times": ["r²SCAN relaxation of a strained layer in the DFT code, 4 runs (20 atoms): 27 to 92 s each on 16 vCPUs (AMD EPYC).", "r²SCAN bands and permittivity of a strained layer in the DFT code, 2 runs (20 atoms): 44 to 55 s each on 16 vCPUs (AMD EPYC).", "r²SCAN, HSE06, dielectric-dependent hybrid and spin–orbit levels of a strained layer in the DFT code, 2 runs (20 atoms): 86 to 92 s each on 16 vCPUs (AMD EPYC).", "r²SCAN relaxation of the superlattice (120 atoms): 178 s on 16 vCPUs (AMD EPYC)."]}